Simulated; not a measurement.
{"formula": "NaLiCu2F8", "space_group": "I422", "property": "Bader charges", "method": {"name": "r²SCAN, with Bader's analysis of the density", "program": "our DFT code", "known_error": "In our tests on over 100 crystals, our DFT code's and VASP's mean charges of an element differed by 0.01 e in the median, and by about 0.3 e at most, in perchlorates, where our DFT code's match a calculation with all the electrons."}, "notes": ["A Bader charge is not an oxidation state: in a salt it's usually smaller, and in an alloy it also counts how the atoms share the space.", "Our own script averages the atoms' charges, and gives any maximum of the density on a bond between two like atoms of a non-metal or metalloid to those atoms.", "The remaining notes are on the crystal's structure and ground state.", "In our tests on oxides and fluorides of Cu or Ag that is beyond divalent, the gap in r²SCAN was typically 45 to 65% narrower than HSE06's, which may itself be too wide."], "structure": {"cell": {"a": 5.249, "c": 9.781}, "sites": [["Na", "2a", 0, 0, 0], ["Li", "2b", 0, 0, 0.5], ["Cu", "4d", 0, 0.5, 0.25], ["F", "16k", 0.1641, 0.324, 0.625]], "relaxed_in": "r²SCAN", "starting_structure": "a calculated one, made by putting other elements into a structure from the Materials Project or the Crystallography Open Database and relaxing it with the learned potential PET-OMat"}, "values": {"mean_charges_e": {"Na": 0.91, "Li": 0.94, "Cu": 1.6, "F": -0.63}, "mean_basin_volumes_Å3": {"Na": 7.6, "Li": 3.6, "Cu": 8.7, "F": 13.3}}, "ground_state": {"method": "r²SCAN", "program": "our DFT code", "energy_above_hull_meV_per_atom": 65, "magnetic_order": "none"}, "run_times": {"this_property": ["Our DFT code, r²SCAN single point with Bader charges (12 atoms, 288 k-points): 19 s on 4 vCPUs (Intel Xeon)."]}}